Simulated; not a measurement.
{"formula": "Sr2AgP", "space_group": "R-3m", "property": "refractive index and optical absorption", "method": {"name": "r²SCAN+rVV10 by independent particles, moved to HSE06's gap, without excitons, local fields, phonons or spin–orbit coupling", "program": "dft", "known_error": "In our tests on 54 crystals with direct gaps over 1.2 eV, it missed the refractive index measured below the gap by 3% on average, while Abbe numbers were about a quarter too high, and absorption near the edge was often only half the measured."}, "notes": ["The onsets share the error of HSE06's gap. In our tests on 80 compounds of Cu or Ag, HSE06 missed the measured gap by 0.35 eV on average, and was usually too narrow.", "Coordinates of k are in the reciprocal axes of the conventional cell."], "caution": "The crystal's structure or ground state is in some doubt; see the notes after the results.", "values": {"refractive_index_at_long_wavelengths": 3.05, "electronic_permittivity": 9.29, "refractive_index_at_589_nm": 4.01, "refractive_index_at_589_nm_by_polarisation": {"across c": 4.05, "along c": 3.94}, "birefringence_at_long_wavelengths": 0.163, "birefringence_at_589_nm": 0.108, "abbe_number": null, "onset_of_direct_absorption_at_1_per_μm_eV": 1.25, "onset_above_band_gap_eV": 0.26, "onset_of_direct_absorption_at_10_per_μm_eV": 1.75, "direct_absorption_at_589_nm_per_μm": 24, "efficiency_of_an_ideal_solar_cell_0.5_μm_thick_by_direct_absorption_percent": 25.1}, "structure": {"cell": {"a": 4.49, "c": 22.198}, "sites": [["Sr", "6c", 0, 0, 0.2356], ["Ag", "3a", 0, 0, 0], ["P", "3b", 0, 0, 0.5]], "relaxed_in": "r²SCAN+rVV10", "starting_structure": "a calculated one from the Alexandria database"}, "ground_state": {"method": "r²SCAN+rVV10", "program": "dft", "energy_above_hull_meV_per_atom": 147, "magnetic_order": "none"}, "notes_on_the_results": {"notes": ["Every transition is moved up by 0.32 eV, which makes the least direct gap 1.08 eV, as in HSE06. The band gap in HSE06 is 0.99 eV, and without phonons nothing is absorbed between the two.", "The transition across r²SCAN+rVV10's least direct gap, at the zone-boundary point k = (0.5, 0, 0.5), is weak: its Kane energy 2|p|²/m is 0.15 eV, as a mean over polarisations (0.22 across c and 0.00 along c). The first transition at that point whose mean Kane energy is 1 eV or more lies 0.56 eV higher.", "The polarisations' onsets lie close together: their spread, from where one reaches 1 per μm to where all do, is 0.07 eV.", "Up to 8 eV, the mean ε₂, smoothed by 0.1 eV, has peaks of 18 at 2.9 eV and 5.2 at 7.2 eV.", "Light of 589 nm lies above the direct gap, so the index there is the real part of a complex one, which we haven't tested and which can change fast with the wavelength. The mean index doesn't rise from 656 nm to 486, where it is 3.97 and 3.61, so it has no Abbe number.", "Sunlight (AM1.5G) offers 48.6 mA/cm² above the band gap of 0.99 eV, of which a film 500 nm thick on a mirror, with no reflection at its front, absorbs 39.1 by direct transitions. With only the radiative loss of a perfect absorber with that gap, a film's efficiency would be 25.1%.", "The remaining notes are on the crystal's structure and ground state.", "At its size, the gap in r²SCAN+rVV10 is typically 20 to 40% too narrow, by our tests, and can be under half the real one."]}, "run_times": {"this_property": ["HSE06 single point with band energies (4 atoms, 108 k-points, bands at 3 k-points): 12 s on 16 vCPUs (AMD EPYC).", "r²SCAN+rVV10 single point with independent-particle optics (4 atoms, 256 k-points, 56 bands, k·p interpolation between the k-points): 24 s on 4 vCPUs (AMD EPYC).", "r²SCAN+rVV10 single point with independent-particle optics (4 atoms, 256 k-points, 1 k-point for the optics, 18 empty bands): 12 s on 4 vCPUs (AMD EPYC).", "Together these used 5.6 vCPU-minutes."]}}